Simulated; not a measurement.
{"formula": "Zn2OS", "space_group": "I-42d", "property": "Pockels effect", "method": {"name": "r²SCAN perturbation theory for χ⁽²⁾, the Raman tensors, the Born charges and the vibrations at Γ, in a clamped cell at 0 K and at low optical frequency", "program": "The DFT code, with our own scripts for combining those by Veithen, Gonze and Ghosez's formula", "known_error": "In our tests on ten bulk crystals with gaps over 1.5 eV in r²SCAN, a main entry was typically 16% from the measured one and 0.6 to 1.3 times it, but three or four times off against films of AlN and GaN, and other entries were rougher."}, "notes": ["r is in Voigt's notation, with x, y and z along a, b and c. Symmetry gives the entries that aren't listed, and all change sign in the inverted crystal.", "Each largest value is over all polarisations of the light and directions of the field. The field's sense, which isn't given, is the one that makes r positive, and its parts' signs follow that.", "A field E changes the refractive index n by −n³rE/2.", "r²SCAN can make the gap of an oxide of Zn far too narrow and the electrons' response too large, as in our tests it made ZnO's d₃₃ three times what Zu et al. (arXiv:2304.14532) measured.", "The remaining notes are on the crystal's structure and ground state.", "The gap of an oxide of Zn, Cd, In or tetravalent Sn in r²SCAN is often half the real one."], "values": {"largest_r_pm_per_V": 0.66, "largest_n3r_pm_per_V": 7.75, "largest_n3r_over_the_permittivity_along_the_field_pm_per_V": 0.8, "of_the_largest_r": {"light_polarised": "at θ = 52° from z and φ = 45° from x", "field": "at θ = 60° from z and φ = 45° from x", "electrons_part_pm_per_V": 0.51, "ions_part_pm_per_V": 0.15, "clamped_permittivity_along_the_field": 9.66, "vibrations_that_give_most": [{"frequency_cm-1": 289, "part_pm_per_V": 0.2, "kinetic_energy": "69% on S and 26% on Zn"}, {"frequency_cm-1": 430, "part_pm_per_V": -0.08, "kinetic_energy": "87% on O"}]}, "r_pm_per_V": {"r41": -0.59, "r63": -0.53}, "electrons_parts_pm_per_V": {"r41": -0.44, "r63": -0.45}, "ions_parts_pm_per_V": {"r41": -0.14, "r63": -0.08}, "refractive_indices_for_light_polarised": {"across c": 2.269, "along c": 2.28}}, "structure": {"cell": {"a": 4.958, "c": 9.901}, "sites": [["Zn", "8d", 0.1943, 0.25, 0.125], ["O", "4a", 0, 0, 0], ["S", "4b", 0, 0, 0.5]], "relaxed_in": "r²SCAN", "starting_structure": "a calculated one from the Open Quantum Materials Database"}, "ground_state": {"method": "r²SCAN", "program": "dft", "energy_above_hull_meV_per_atom": 65, "magnetic_order": "none"}, "notes_on_the_results": {"notes": ["The electrons' response keeps r²SCAN's own gap, which is about 1.7 eV on its k-mesh, though a mesh can miss the band edges. The cell is clamped, as above its acoustic resonances, so the part that a piezoelectric strain adds is left out.", "The product n³r is largest for about the same light and field as r.", "The ratio of n³r to the clamped permittivity along the field is largest for about the same light and field as r."]}, "run_times": {"this_property": ["r²SCAN DFPT Raman tensors and χ⁽²⁾ with their ground state (8 atoms, 5×5×5 k-mesh, 9×9×9 k-mesh for the density and further k-points of its own for the field's response): 2.2 min on 16 vCPUs (AMD EPYC).", "r²SCAN DFPT Γ-point phonons, permittivity and Born charges with their ground state (8 atoms, 128 k-points, 432-point k-mesh for the density and further k-points of its own for the field's response): 28 s on 16 vCPUs (AMD EPYC).", "Together these used 42 vCPU-minutes."]}}